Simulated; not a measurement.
{"material": "amorphous C₇₃Si₂₇ at 2.755 g/cm³", "family": "covalent amorphous films", "design": {"base": "C", "second": "Si", "second_percent": 27, "third": null, "third_percent": 0, "fourth": null, "fourth_percent": 0, "packing": 97}, "nominal_atomic_percent": {"C": 73.0, "Si": 27.0}, "method": "One cell of this glass, which learned potentials quenched from the melt and DFT then relaxed. One cell's values scatter about the glass's. Springs hindered gas molecules from forming while it was hot, and where there is Si they also hinder any O from bonding to C or H. The density is an input. So fast a quench leaves far more dangling bonds than a real film has, and the composition may really crystallise or unmix. VASP then calculated the cells in r²SCAN+rVV10 at one k-point, without spin. A cell counts as relaxed if no force is over 0.15 eV/Å. A learned potential proposes how the ions follow a strain or a field, and directions in which it slides are pinned. That can leave one cell's modulus a fifth too high. The moduli are Voigt's averages, an upper bound. Neighbours are counted within 0.4 Å of the sum of their covalent radii but not across four-membered rings, and their means are over the atoms other than hydrogen. The mean bond length averages each kind of bond's median, and leaves out bonds to hydrogen. The formation energy is from the elements' crystals and molecules, whose runs had their own cutoff and k-meshes, with no correction. The electrons' responses are plain r²SCAN's. The spectrum is of independent electrons on a finer mesh, with the empty bands raised by HSE06's shift. The index is at 633 nm, from ε∞ in a finite field, with that spectrum's dispersion. A defect's absorption can pull a cell's index below √ε∞.", "check_against_measurements": {"summary": "Against measurements on deposited films, at their measured densities, this method's mean error, and its root-mean-square error in a change, were: Young's modulus 15% high and 31% (9 cases, and 4 with no value); index 31% high and 76% (10 cases, and 7 with no value); dielectric constant κ 4% low and 23% (13 cases, and 1 with no value). Over amorphous materials of all sorts, they were 1% high and 2% for 50 bond lengths, and 1% high and 13% for 53 coordination numbers. The index did no better than predicting no change. No formation energy or thermal conductivity was compared.", "properties": {"Young's modulus": {"bar": "missed, with an error in a change of 31%, against a bar of 22% and 143% for predicting no change", "least_change_taken_as_resolved": "37%"}, "dielectric constant κ": {"bar": "missed, with an error in a change of 23%, against a bar of 15% and 40% for predicting no change", "least_change_taken_as_resolved": "27%"}, "mean bond length": {"bar": "missed, with an error in a change of 2.7% among films, against a bar of 2% and 22% for predicting no change", "least_change_taken_as_resolved": "4%"}, "mean coordination number": {"bar": "missed, with an error in a change of 13% (15% among films), against a bar of 10% and 69% for predicting no change", "least_change_taken_as_resolved": "17%"}}, "failed": {"refractive index": "an error in a change of 76%, against a bar of 3.5% and 18% for predicting no change"}}, "atoms_in_the_cell": {"C": 73, "Si": 27}, "density_g_per_cm3": 2.755, "youngs_modulus_gpa": 304.672, "mean_coordination": 3.64, "mean_bond_length_angstrom": 1.747, "formation_energy_ev_per_atom": 0.532, "pressure_gpa": 0.191, "bulk_modulus_gpa": 191.941, "shear_modulus_gpa": 123.304, "hse06_gap_between_levels_at_gamma_ev": 0.608, "failures": ["It gave no response to a field. Its ε∞ was very uneven or far too large, as a level in the gap can make it, and is left out."], "structure_from_the_learned_potential": {"cubic_cell_side_angstrom": 9.952, "positions_angstrom": {"C": [[6.923, 2.115, 8.501], [7.917, 5.562, 6.046], [1.171, 8.428, 2.996], [9.56, 6.463, 7.821], [9.122, 7.889, 7.55], [6.961, 5.345, 7.039], [6.804, 8.862, 8.004], [5.521, 1.296, 4.334], [2.298, 9.41, 6.734], [7.641, 4.933, 8.311], [3.268, 6.259, 6.219], [8.842, 8.206, 6.159], [5.398, 4.965, 9.562], [0.999, 4.784, 9.606], [3.317, 0.528, 9.285], [6.542, 8.888, 6.67], [3.435, 4.8, 8.235], [3.92, 9.196, 9.809], [4.721, 5.696, 5.794], [9.323, 4.841, 2.109], [5.531, 5.345, 7.017], [9.562, 1.865, 6.059], [8.072, 5.158, 4.643], [5.221, 2.171, 1.141], [2.113, 9.53, 2.592], [9.888, 0.475, 8.289], [2.545, 5.307, 7.209], [9.034, 9.41, 3.815], [9.5, 2.699, 1.101], [8.922, 4.013, 4.469], [4.789, 4.989, 8.218], [9.439, 4.583, 9.449], [9.601, 4.163, 6.887], [7.766, 6.08, 3.577], [7.343, 4.206, 0.734], [3.356, 7.905, 9.221], [8.621, 6.092, 2.43], [1.783, 0.919, 2.578], [9.371, 3.772, 3.144], [5.898, 2.298, 7.587], [5.509, 2.714, 5.061], [6.78, 7.092, 3.668], [7.79, 9.705, 4.576], [8.652, 7.342, 1.637], [5.131, 8.662, 6.061], [2.356, 0.131, 5.518], [7.723, 8.952, 5.794], [6.825, 4.7, 9.522], [8.832, 4.049, 0.813], [8.154, 8.465, 8.569], [0.102, 8.516, 4.099], [8.714, 5.859, 8.929], [9.802, 2.599, 2.462], [9.296, 0.208, 2.566], [0.321, 6.361, 5.514], [9.823, 7.651, 5.23], [2.512, 4.066, 4.386], [8.398, 2.397, 8.29], [9.297, 3.282, 5.707], [1.884, 7.75, 9.187], [5.912, 2.721, 6.301], [9.619, 8.953, 8.541], [2.852, 1.898, 2.324], [1.782, 3.09, 5.093], [6.244, 7.652, 0.501], [6.873, 0.663, 3.989], [9.372, 5.653, 6.545], [9.207, 1.48, 7.34], [2.292, 2.375, 7.795], [0.388, 1.309, 3.0], [4.535, 4.628, 2.694], [8.785, 3.864, 8.173], [0.72, 8.517, 9.63]], "Si": [[4.607, 1.209, 2.648], [7.931, 7.2, 9.903], [0.069, 8.649, 1.486], [1.346, 6.186, 8.404], [3.837, 9.053, 1.931], [4.083, 1.537, 7.632], [5.774, 9.154, 9.522], [1.026, 1.4, 4.886], [7.514, 0.527, 2.202], [1.984, 5.882, 4.848], [1.791, 0.594, 8.177], [1.999, 6.803, 2.792], [4.73, 6.661, 0.273], [4.286, 0.356, 5.584], [4.254, 6.681, 2.572], [1.519, 3.667, 6.783], [2.451, 3.595, 9.25], [4.536, 4.247, 4.514], [9.091, 1.481, 9.763], [1.204, 5.097, 1.517], [6.532, 1.277, 0.19], [6.993, 8.153, 2.154], [3.564, 8.023, 7.096], [5.581, 3.954, 1.312], [3.465, 1.975, 0.516], [2.788, 3.773, 2.583], [5.332, 7.21, 4.741]]}}, "structure_relaxed_by_dft": {"cubic_cell_side_angstrom": 9.952, "positions_angstrom": {"C": [[6.905, 2.125, 8.446], [7.938, 5.466, 6.024], [1.163, 8.447, 2.988], [9.531, 6.465, 7.795], [9.101, 7.887, 7.559], [6.998, 5.21, 6.975], [6.788, 8.85, 8.031], [5.52, 1.389, 4.46], [2.323, 9.39, 6.726], [7.652, 4.892, 8.267], [3.309, 6.224, 6.224], [8.836, 8.247, 6.179], [5.429, 4.926, 9.52], [0.992, 4.837, 9.579], [3.338, 0.513, 9.291], [6.539, 8.902, 6.693], [3.439, 4.812, 8.274], [3.931, 9.199, 9.88], [4.694, 5.593, 5.733], [9.303, 4.848, 2.067], [5.527, 4.806, 6.836], [9.593, 1.799, 6.068], [8.09, 5.096, 4.609], [5.222, 2.145, 1.143], [2.136, 9.541, 2.608], [9.876, 0.442, 8.313], [2.554, 5.301, 7.203], [9.03, 9.442, 3.836], [9.587, 2.713, 1.05], [8.935, 3.985, 4.411], [4.781, 4.824, 8.205], [9.443, 4.594, 9.415], [9.704, 4.165, 6.877], [7.798, 6.078, 3.581], [7.348, 4.16, 0.709], [3.391, 7.89, 9.254], [8.632, 6.103, 2.41], [1.77, 0.918, 2.583], [9.354, 3.76, 3.079], [5.859, 2.395, 7.632], [5.38, 2.832, 5.144], [6.813, 7.08, 3.697], [7.795, 9.766, 4.612], [8.652, 7.354, 1.635], [5.155, 8.625, 6.064], [2.45, 0.152, 5.534], [7.724, 9.003, 5.827], [6.841, 4.627, 9.482], [8.854, 4.048, 0.772], [8.136, 8.451, 8.593], [0.107, 8.561, 4.119], [8.693, 5.84, 8.895], [9.822, 2.595, 2.432], [9.275, 0.223, 2.563], [0.334, 6.41, 5.53], [9.838, 7.709, 5.264], [2.328, 4.1, 4.375], [8.411, 2.403, 8.245], [9.603, 3.291, 5.573], [1.899, 7.767, 9.16], [5.669, 3.235, 6.434], [9.598, 8.926, 8.553], [2.827, 1.927, 2.342], [1.416, 3.143, 5.119], [6.229, 7.61, 0.531], [6.891, 0.756, 4.049], [9.398, 5.646, 6.523], [9.191, 1.464, 7.324], [2.349, 2.385, 7.851], [0.375, 1.312, 2.998], [4.439, 4.602, 2.65], [8.832, 3.852, 8.115], [0.749, 8.511, 9.63]], "Si": [[4.593, 1.279, 2.728], [7.902, 7.173, 9.9], [0.069, 8.682, 1.491], [1.34, 6.203, 8.34], [3.891, 9.095, 1.989], [4.111, 1.578, 7.712], [5.777, 9.138, 9.561], [1.038, 1.351, 4.911], [7.471, 0.536, 2.227], [1.977, 5.908, 4.839], [1.789, 0.592, 8.173], [1.965, 6.822, 2.79], [4.712, 6.606, 0.256], [4.372, 0.351, 5.643], [4.19, 6.642, 2.557], [1.603, 3.67, 6.824], [2.449, 3.636, 9.317], [4.322, 4.209, 4.464], [9.173, 1.54, 9.726], [1.182, 5.16, 1.472], [6.55, 1.278, 0.176], [6.961, 8.156, 2.17], [3.612, 7.987, 7.112], [5.569, 3.933, 1.321], [3.452, 1.963, 0.55], [2.673, 3.793, 2.569], [5.333, 7.119, 4.761]]}}, "run_times": ["melt and quenches on learned NEPs in LAMMPS, and an anneal on PET-MAD-S 1.6, 6 runs (100 atoms): 2,692 to 4,969 s each on 4 vCPUs (AMD EPYC, Intel Xeon).", "r²SCAN+rVV10 relaxation in VASP, 6 runs (100 atoms): 369 to 611 s each on 16 vCPUs (AMD EPYC, Intel Xeon).", "r²SCAN response to a field in VASP, with no result, 3 runs: 48 to 60 s each on 16 vCPUs (AMD EPYC).", "r²SCAN+rVV10 elastic constants in VASP, 6 runs (100 atoms): 459 to 1,256 s each on 16 vCPUs (AMD EPYC, Intel Xeon).", "HSE06 levels in VASP, 4 runs (100 atoms): 67 to 98 s each on 16 vCPUs (AMD EPYC, Intel Xeon).", "r²SCAN optical spectrum in VASP, 4 runs (100 atoms): 352 to 501 s each on 16 vCPUs (AMD EPYC).", "r²SCAN response to a field in VASP (100 atoms): 1,459 s on 16 vCPUs (AMD EPYC).", "r²SCAN+rVV10 force constants in VASP (100 atoms): 654 s on 16 vCPUs (AMD EPYC)."]}